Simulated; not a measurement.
{"formula": "CuCrTiS4", "space_group": "P2/m", "property": "altermagnetism and spin splitting", "method": {"name": "r²SCAN", "program": "dft", "known_error": "Its classing of a given order agreed with a second analysis for all 137 antiferromagnets in our tests, so it is as sure as the calculated order and structure."}, "notes": ["These values belong to the calculated collinear order, which may well not be the real one, and another order would have others.", "The remaining notes are on the crystal's structure and ground state.", "r²SCAN can give a metal moments that are too large, or that the real one lacks, and can choose the wrong order."], "caution": "The crystal's structure or ground state is in some doubt; see the notes after the results.", "values": {"is_altermagnet": false, "largest_spin_moment_within_a_sphere_μB": 2.67}, "structure": {"cell": {"a": 5.94, "b": 3.458, "c": 11.481, "beta": 89.92}, "sites": [["Cu", "1a", 0, 0, 0], ["Cu", "1h", 0.5, 0.5, 0.5], ["Cr", "2m", 0.0102, 0, 0.744], ["Ti", "2n", 0.4769, 0.5, 0.7554], ["S", "2m", 0.3274, 0, 0.878], ["S", "2m", 0.3344, 0, 0.3665], ["S", "2n", 0.1602, 0.5, 0.1369], ["S", "2n", 0.1691, 0.5, 0.6249]], "relaxed_in": "r²SCAN", "starting_structure": "a calculated one from the Materials Project"}, "ground_state": {"method": "r²SCAN", "program": "dft", "energy_above_hull_meV_per_atom": 81, "magnetic_order": "antiferromagnetic"}, "notes_on_the_results": {"notes": ["In the calculated order, spins are parallel out to 3.46 Å, and opposed in all of the Cr–Cr pairs at 5.61 Å and in none at 5.88 Å. The real crystal's pattern can be another.", "It isn't an altermagnet, since a translation takes one spin's atoms to the other's, which makes the two spins' bands the same at every k-point. None of the orders that were searched is one.", "The remaining notes are on the crystal's structure and ground state.", "The crystal lies 81 meV per atom above another structure of this formula, one from the Materials Project in space group Imma.", "The ground state's bands, in r²SCAN, touch or overlap only slightly, and that functional can close a real gap."]}}